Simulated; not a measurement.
{"formula": "Ta2NbPt8", "space_group": "C2/m", "property": "relaxed structure and formation energy", "method": {"name": "r²SCAN", "program": "our DFT code", "known_error": "On alloys and other crystals with few anions or none in our tests, it missed measured formation enthalpies by 0.05 eV per atom and volumes by 1.5% on average. Its competing phases and elements may have used any of our builds. Put on one zero, their energies agreed within 0.13 meV per atom in nine of ten, but about one magnetic run in fifty ended in another state."}, "notes": ["A learned potential took the relaxation's first steps, and DFT finished it. No distortion of lower symmetry was looked for, except any that an order of spins or orbitals brings, so the crystal may be unstable against one.", "The values with spin–orbit coupling rest on a further run, with no atom moved. All the others leave it out. In our tests on six compounds, our DFT code and VASP differed by 0.01 eV per atom on average in the coupling's effect on the formation energy.", "The hull is built from a list of measured and predicted phases of these elements, in the same method. Most of those were relaxed by a learned potential and then loosely by DFT, which in a few left the potential's cell as it was.", "In our tests the cohesive energies of 22 transition metals missed by 0.4 eV per atom on average, and a compound carries its elements' errors in proportion.", "The states at the Fermi level are averaged over about 0.1 eV.", "A label such as Pt1 counts that element's sites, in the structure's order.", "The formation energy is relative to bcc Ta, bcc Nb and fcc Pt.", "Our list of phases has no other structure of this formula, so none was compared."], "values": {"formation_energy_eV_per_atom": -0.706, "energy_above_hull_meV_per_atom": 63, "cohesive_energy_eV_per_atom": 6.87, "band_gap_eV": 0.0, "states_at_fermi_level_per_eV_per_atom": 0.41, "unenhanced_sommerfeld_coefficient_mJ_per_K2_per_mol_of_atoms": 0.97, "density_g_per_cm3": 19.15, "volume_Å3_per_atom": 15.89, "magnetic_order": "none", "formation_energy_with_spin_orbit_eV_per_atom": -0.687, "band_gap_with_spin_orbit_eV": 0.0, "states_at_fermi_level_with_spin_orbit_per_eV_per_atom": 0.38, "dimensions_of_bonding": 3, "is_polar": false, "nearest_neighbours_Å": {"Ta–Pt": 2.67, "Pt–Pt": 2.74, "Nb–Pt": 2.78}, "neighbours": {"Ta": "10 Pt at 2.67 to 2.85 Å and 2 Ta at 3.16 Å [cuboctahedron]", "Nb": "12 Pt at 2.78 to 2.83 Å [cuboctahedron]", "Pt1": "3 Ta (2 at 2.67 and 1 at 2.81 Å), 8 Pt at 2.74 to 3.26 Å and 1 Nb at 2.78 Å", "Pt2": "3 Ta (1 at 2.73 and 2 at 2.74 Å), 8 Pt at 2.79 to 2.86 Å and 1 Nb at 2.80 Å [cuboctahedron]", "Pt3": "7 Pt at 2.74 to 2.86 Å, 3 Ta (2 at 2.79 and 1 at 2.85 Å) and 2 Nb at 2.83 Å [cuboctahedron]", "Pt4": "1 Ta at 2.72 Å, 9 Pt at 2.79 to 3.05 Å and 2 Nb at 2.81 Å [cuboctahedron]"}, "shortest_distances_of_other_pairs_Å": {"Ta–Nb": 3.95, "Nb–Nb": 4.0}, "lowest_mixture_of_other_formulas": [{"formula": "TaPt3", "space_group": "P2_1/m", "share_of_atoms": 0.727, "formation_energy_eV_per_atom": -0.769, "structure_is_from": "the Materials Project"}, {"formula": "NbPt2", "space_group": "Immm", "share_of_atoms": 0.273, "formation_energy_eV_per_atom": -0.77, "structure_is_from": "the Materials Project"}], "energy_above_that_mixture_meV_per_atom": 63}, "structure": {"cell": {"a": 14.272, "b": 4, "c": 6.442, "beta": 108.11}, "sites": [["Ta", "4i", 0.282, 0, 0.3444], ["Nb", "2a", 0, 0, 0], ["Pt", "4i", 0.1039, 0, 0.4441], ["Pt", "4i", 0.1795, 0, 0.9091], ["Pt", "4i", 0.3586, 0, 0.8098], ["Pt", "4i", 0.4587, 0, 0.2665]], "relaxed_in": "r²SCAN", "before_relaxation": {"source": "a calculated one from the Alexandria database", "space_group": "C2/m", "cell": {"a": 14.378, "b": 4.027, "c": 6.479, "beta": 107.96}, "sites": [["Ta", "4i", 0.2815, 0, 0.3448], ["Nb", "2a", 0, 0, 0], ["Pt", "4i", 0.1035, 0, 0.4457], ["Pt", "4i", 0.1798, 0, 0.9088], ["Pt", "4i", 0.3593, 0, 0.8095], ["Pt", "4i", 0.4582, 0, 0.2673]]}}, "notes_on_the_results": {"notes": ["No lower state came from starting with parallel spins."]}, "run_times": {"relaxation_and_ground_state": ["The learned potential PET-MAD, first guess at the structure, which DFT may not use (11 atoms): 12 s on 4 vCPUs (Intel Xeon).", "Our DFT code, r²SCAN single point, 2 runs (11 atoms): 21 s (200 k-points, light settings) and 37 s (72 k-points, spin-polarised) on 4 vCPUs (Intel Xeon).", "Our DFT code, r²SCAN single point, 3 runs (11 atoms): from 6 s to 13 s (both of those: 200 k-points, spin-polarised, light settings) on 16 vCPUs, summing to 29 s.", "Our DFT code, r²SCAN relaxation (11 atoms, 243 k-points, 6 steps): 8 s on 16 vCPUs (AMD EPYC).", "Our DFT code, r²SCAN single point with band energies (11 atoms, 270 k-points, bands at 366 k-points): 15 s on 16 vCPUs (AMD EPYC).", "Our DFT code, r²SCAN single point with density of states (11 atoms, 120 k-points, 960-point k-mesh for the density of states): 29 s on 16 vCPUs (Intel Xeon).", "Our DFT code, r²SCAN+SOC single point with density of states (11 atoms, 120 k-points, 960-point k-mesh for the density of states): 74 s on 16 vCPUs (Intel Xeon).", "Together these used 46 vCPU-minutes."]}}